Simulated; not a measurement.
{"formula": "Ni5PtSn2", "space_group": "I4/mmm", "property": "relaxed structure and formation energy", "method": {"name": "r²SCAN", "program": "dft", "known_error": "On alloys and other crystals with few anions or none in our tests, it missed measured formation enthalpies by 0.05 eV per atom and volumes by 1.5% on average. Its competing phases and elements may have used any of our builds. Put on one zero, their energies agreed within 0.13 meV per atom in nine of ten, but about one magnetic run in fifty ended in another state."}, "notes": ["A learned potential took the relaxation's first steps, and DFT finished it. No distortion of lower symmetry was looked for, except any that an order of spins or orbitals brings, so the crystal may be unstable against one.", "The values with spin–orbit coupling rest on a further run, with no atom moved. All the others leave it out.", "The hull is built from a list of measured and predicted phases of these elements, in the same method. Most of those were relaxed by a learned potential and then loosely by DFT, which in a few left the potential's cell as it was.", "In our tests the cohesive energies of 22 transition metals missed by 0.4 eV per atom on average, and a compound carries its elements' errors in proportion.", "The states at the Fermi level are averaged over about 0.1 eV.", "A label such as Ni1 counts that element's sites, in the structure's order.", "The formation energy is relative to ferromagnetic fcc Ni, fcc Pt and grey Sn.", "Our list of phases has no other structure of this formula, so none was compared.", "r²SCAN puts grey tin, the reference for Sn, about 0.1 eV per atom too far below white tin, the metal (against the real difference in Mehl et al., arXiv:2010.07168). So a metal's formation energy can be about 0.1 eV too high for each Sn atom, as our fit to measured intermetallics also finds, with a wide scatter. That changes its energy above the hull only where elemental Sn is a competing phase."], "values": {"formation_energy_eV_per_atom": -0.178, "energy_above_hull_meV_per_atom": 41, "cohesive_energy_eV_per_atom": 4.61, "band_gap_eV": 0.0, "states_at_fermi_level_per_eV_per_atom": 0.43, "unenhanced_sommerfeld_coefficient_mJ_per_K2_per_mol_of_atoms": 1.01, "density_g_per_cm3": 11.34, "volume_Å3_per_atom": 13.29, "magnetic_order": "none", "formation_energy_with_spin_orbit_eV_per_atom": -0.172, "band_gap_with_spin_orbit_eV": 0.0, "states_at_fermi_level_with_spin_orbit_per_eV_per_atom": 0.46, "dimensions_of_bonding": 3, "is_polar": false, "nearest_neighbours_Å": {"Ni–Ni": 2.65, "Ni–Pt": 2.65, "Ni–Sn": 2.65}, "neighbours": {"Ni1": "8 Ni at 2.65 Å and 4 Sn at 2.68 Å [cuboctahedron]", "Ni2": "6 Ni (2 at 2.65 and 4 at 2.68 Å), 2 Pt at 2.65 Å and 4 Sn at 2.65 Å [cuboctahedron]", "Pt": "8 Ni at 2.65 Å and 4 Sn at 2.68 Å [cuboctahedron]", "Sn": "10 Ni (8 at 2.65 and 2 at 2.68 Å) and 2 Pt at 2.68 Å [cuboctahedron]"}, "shortest_distances_of_other_pairs_Å": {"Sn–Sn": 3.69}, "lowest_mixture_of_other_formulas": [{"formula": "Ni", "share_of_atoms": 0.438}, {"formula": "Ni3Sn2", "space_group": "Pnma", "share_of_atoms": 0.312, "formation_energy_eV_per_atom": -0.215, "structure_is_from": "the Materials Project"}, {"formula": "PtSn", "space_group": "P6_3/mmc", "share_of_atoms": 0.25, "formation_energy_eV_per_atom": -0.607, "structure_is_from": "the Materials Project"}], "energy_above_that_mixture_meV_per_atom": 41}, "structure": {"cell": {"a": 5.365, "c": 7.384}, "sites": [["Ni", "2a", 0, 0, 0], ["Ni", "8f", 0.25, 0.25, 0.25], ["Pt", "2b", 0, 0, 0.5], ["Sn", "4c", 0, 0.5, 0]], "relaxed_in": "r²SCAN", "before_relaxation": {"source": "a calculated one from the Alexandria database", "space_group": "I4/mmm", "cell": {"a": 5.427, "c": 7.468}, "sites": [["Ni", "2a", 0, 0, 0], ["Ni", "8f", 0.25, 0.25, 0.25], ["Pt", "2b", 0, 0, 0.5], ["Sn", "4c", 0, 0.5, 0]]}}, "notes_on_the_results": {"notes": ["The relaxed crystal is itself among the listed phases, one from Alexandria.", "No lower state came from starting with parallel or opposed spins."]}, "run_times": {"relaxation_and_ground_state": ["The learned potential PET-OMat, first guess at the structure, which DFT may not use (8 atoms): 11 s on 4 vCPUs (AMD EPYC).", "r²SCAN single point, 12 runs: from 7 s (8 atoms, 7×7×7 k-mesh, light settings) to 65 s (16 atoms, 150 k-points, spin-polarised, light settings) on 4 vCPUs (AMD EPYC), summing to 4.2 min.", "r²SCAN relaxation (8 atoms, 7×7×7 k-mesh, 5 steps): 14 s on 4 vCPUs (AMD EPYC).", "r²SCAN single point with band energies (8 atoms, 432 k-points, bands at 194 k-points): 23 s on 4 vCPUs (AMD EPYC).", "r²SCAN single point with density of states (8 atoms, 6×6×6 k-mesh, 12×12×12 k-mesh for the density of states): 15 s on 4 vCPUs (AMD EPYC).", "r²SCAN+SOC single point with density of states (8 atoms, 6×6×6 k-mesh, 12×12×12 k-mesh for the density of states): 21 s on 16 vCPUs (AMD EPYC).", "Together these used 26 vCPU-minutes."]}}